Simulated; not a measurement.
{"subject": "A step of wet etching: the Si–Ge bond of Si(OH)₃–GeH₃, attacked in water by HF, with 3 further water molecules", "context": "The cluster is a free molecule that stands for one site of SiGe, with no lattice to hold it. The etchant is met in dilute HF. Clusters and etchants are crossed systematically, so this needn't be a workable etch, and one step's rate isn't a film's etch rate.", "cluster_smiles": "O[Si:1](O)(O)[GeH3:2]", "etchant_smiles": "[FH:3]", "numbered_atoms": "1 is the centre, 2 leaves it, and 3 or an atom like it attacks. Protons on N, O, S and halogens are free to move, so the names are of the starting forms.", "total_charge": 0, "method": {"search": "A learned potential (OrbMol-v2), with a correction for the solvent that we fitted to DFT, searched at random for the complexes, intermediates and saddles, with protons passing directly or by way of the other molecules. It kept only paths on which the named etchant breaks the named bond, though a water may bind the centre too, and which leave the cluster's other bonds whole. So an attack by another of the molecules, on another bond or on a capping group may be faster. Most of that search ran on a quicker network that we taught to copy the potential, which then refined the lowest. All structures are closed shells, so no path by way of radicals, or of the solid's own electrons and holes, was searched.", "structures_and_vibrations": "B3LYP-D4 in PySCF, in a C-PCM continuum of water with SMD's radii (but at least 2 Å for metals), then converged the lowest candidates, followed each saddle downhill to both its ends by relaxations in short steps, and gave the vibrations, by differences of its forces. Its basis is def2-SVP on H to F, and def2-TZVP on heavier atoms without the main groups' f functions, with diffuse functions on N, chalcogens and halogens. Every structure, vibration and energy here is from DFT or beyond. ", "energies": "Final energies are single points by PySCF, in the def2-TZVPD basis with density fitting, in SMD's continuum of water at 25 °C, with SMD18's radii for Br and I and at least 2 Å for each metal. Elements past Kr have def2's scalar-relativistic core potentials, and there is no other relativity, no spin–orbit coupling and no counterpoise correction. The second continuum is C-PCM, with 1.2 times the van der Waals radii (1.32 Å for H, and at least 2.4 Å for metals) and no surface tensions. The values in a vacuum are on the same structures. There most ions with two or more negative charges don't bind their last electrons, which only the basis holds in. CCSD(T) is a composite estimate of its basis limit in a vacuum, with ωB97M-V's solvation energy added: Hartree–Fock in quadruple zeta, MP2's correlation extrapolated from triple and quadruple zeta (both by PySCF), and Psi4's DLPNO-CCSD(T) less its local MP2 in triple zeta, with its normal cut-offs, but for a tight one on pairs and looser ones on triples. The bases are jun-cc-pV(n+d)Z for H, B to F and Al to Cl, cc-pwCVnZ for the d block, and aug-cc-pwCVnZ less its highest diffuse shell for the heavier p block, with core potentials from Cu on. The d block's outer cores and the heavier p block's d shells are correlated, and other cores are frozen. On 14 small reactions of ours, the local approximation was 0.014 eV (0.6% of their mean size) from canonical CCSD(T) on average, and at most 0.04 eV (3%), and bound every complex a little too weakly.", "charges_and_bond_orders": "Charges, Wiberg's bond orders (both in intrinsic atomic orbitals) and frontier levels are ωB97M-V's in SMD. Atoms are numbered by their lines in that point's own structure, and angles are in degrees.", "free_energies": "A free energy adds to each method's energy the zero-point and thermal terms of a rigid rotor and harmonic oscillator, with Grimme's free-rotor entropy for soft modes, at 1 mol/L. Each state is the lowest arrangement that was found for it, with no symmetry number or entropy of conformers, so values are for one bond. Changes of conformer and of hydrogen bonds, the moves of protons away from an intermediate's centre or within the reactants' and products' complexes, and a metal's uptake of water are all taken to be fast.", "barriers_and_rates": "The barrier is the largest rise in free energy along the path, from the separate reactants, their complex, or any intermediate that is reached before that rise's top. B3LYP-D4, with estimated thermal terms, judges which minima off the path are so reached. But where such a minimum seemed deep enough to raise the barrier, and its way in lay within about 30 kJ/mol of that top, ωB97M-V at 25 °C settles it for all methods. Every method's barrier is along the path that is lowest by ωB97M-V, which needn't be its own lowest. Rates are Eyring's, with no tunnelling or recrossing. The continuum is that of pure water at 25 °C at every temperature, which is a rough stand-in for a hot or concentrated bath, and its own entropy is counted in the energy. Bringing molecules together costs a gas's entropy here, so a barrier from the separate reactants probably grows too fast with temperature, by roughly 15 kJ/mol in 100 K, and these rates give no reliable activation energy."}, "known_errors": "These calculations missed their check against measurements, in every method. On 31 measured rates of molecules in water, ωB97M-V's barriers are 13 kJ/mol (17%) off on average, which is over a hundredfold in rate. It orders 49 of 53 clearly different pairs of molecules' rates rightly, but its differences are about as far off as the measured ones are large. Against 19 etch rates of Si, Ge and their compounds, each taken as one site's barrier, it's 27 kJ/mol (30%) off, and orders only 16 of 21 clear pairs rightly, so it doesn't predict selectivities. Its 22 activation energies are 30 kJ/mol (51%) too low on average. No molecule tested an oxidation, fluoride's attack on Si, or any bond of Si or Ge but Si–O, and nothing tested HfO₂, ZrO₂, a low-k film or any III–V compound but AlN. For bonds of Ge, ωB97M-V rightly makes SiGe slower than Si in TMAH, but with a barrier 40 kJ/mol (46%) too high. That of Ge in H₂O₂ is 57 (83%) too high, which wrongly makes it slower than Si there, though it really etches far faster. In our own tests, three new searches in place of the one, with an earlier and less thorough way of following them up, moved 102 barriers by 4 kJ/mol (6%) on average, 13 of them by over 10, and by at most 26. Converging and vibrating the structures again in a triple-zeta basis on every atom moved 21 smaller cases' barriers by 1.2 kJ/mol (1.4%) on average, and by at most 4. The forces leave out the grid's response. Adding it, on a finer grid, moved 34 structures' free energies by 0.3 kJ/mol on average (0.4% of a typical barrier), and by at most 3.", "separate_reactants": {"about": "The zero of every level is the cluster alone at 1 mol/L, and the etchant together with its waters at 1 mol/L, each in the continuum.", "cluster": {"centre": "Si2", "centre's_charge": 1.61, "centre's_neighbours": [{"atoms": "Si2–Ge5", "group": "GeH₃, which leaves", "length_ang": 2.386, "bond_order": 0.88, "charge": 0.12}, {"atoms": "Si2–O1", "group": "OH", "length_ang": 1.647, "bond_order": 0.74, "charge": -0.92, "hydrogen_bonds_accepted": 0, "angle_from_the_leaving_atom": 112}, {"atoms": "Si2–O3", "group": "OH", "length_ang": 1.647, "bond_order": 0.74, "charge": -0.92, "hydrogen_bonds_accepted": 0, "angle_from_the_leaving_atom": 112}, {"atoms": "Si2–O4", "group": "OH", "length_ang": 1.647, "bond_order": 0.74, "charge": -0.92, "hydrogen_bonds_accepted": 0, "angle_from_the_leaving_atom": 112}], "highest_filled_eV": -9.786, "lowest_empty_eV": 0.733}, "etchant_with_its_waters": {"molecules": "HF + 3 H₂O", "highest_filled_eV": -11.694}}, "mechanism": "associative: the centre takes a new group, and the bond breaks afterwards", "lowest_path_found": [{"point": "the reactants' complex", "molecules": "GeSiH₆O₃ + HF + 3 H₂O", "free_energy_at_25_C_kJ_per_mol": {"ωB97M-V": 21.0, "PBE0-D3(BJ)": 16.1, "r²SCAN-D4": 15.6, "LC-ωPBE-D3(BJ)": 20.4, "ωB97M-V in C-PCM": 20.2}, "energy_without_thermal_terms_by_ωB97M-V_kJ_per_mol": -34.1, "centre": "Si2", "centre's_charge": 1.56, "centre's_neighbours": [{"atoms": "Si2–Ge5", "group": "GeH₃, which leaves", "length_ang": 2.379, "bond_order": 0.91, "charge": 0.15}, {"atoms": "Si2–O1", "group": "OH", "length_ang": 1.669, "bond_order": 0.69, "charge": -0.89, "hydrogen_bonds_accepted": 1, "angle_from_the_leaving_atom": 112}, {"atoms": "Si2–O3", "group": "OH", "length_ang": 1.635, "bond_order": 0.78, "charge": -0.93, "hydrogen_bonds_accepted": 0, "angle_from_the_leaving_atom": 109}, {"atoms": "Si2–O4", "group": "OH", "length_ang": 1.638, "bond_order": 0.79, "charge": -0.93, "hydrogen_bonds_accepted": 0, "angle_from_the_leaving_atom": 108}]}, {"point": "saddle 1", "what": "Between the two ends of its descents, Si2–F6 forms, H16 moves from F6 to O7 and H17 moves from O7 to O9.", "unstable_mode_per_cm": "422i", "that_mode_mostly_changes": ["O9–H17", "O7–H17"], "free_energy_at_25_C_kJ_per_mol": {"ωB97M-V": 53.2, "PBE0-D3(BJ)": 54.5, "r²SCAN-D4": 46.6, "LC-ωPBE-D3(BJ)": 54.7, "ωB97M-V in C-PCM": 63.1}, "energy_without_thermal_terms_by_ωB97M-V_kJ_per_mol": -5.8, "centre": "Si2", "centre's_charge": 1.58, "centre's_neighbours": [{"atoms": "Si2–Ge5", "group": "GeH₃, which leaves", "length_ang": 2.394, "bond_order": 0.85, "charge": 0.1}, {"atoms": "Si2–O1", "group": "OH", "length_ang": 1.677, "bond_order": 0.71, "charge": -0.92, "hydrogen_bonds_accepted": 0, "angle_from_the_leaving_atom": 122}, {"atoms": "Si2–O3", "group": "OH", "length_ang": 1.714, "bond_order": 0.63, "charge": -0.95, "hydrogen_bonds_accepted": 0, "angle_from_the_leaving_atom": 94}, {"atoms": "Si2–O4", "group": "OH", "length_ang": 1.696, "bond_order": 0.66, "charge": -0.88, "hydrogen_bonds_accepted": 1, "angle_from_the_leaving_atom": 121}, {"atoms": "Si2–F6", "group": "F", "length_ang": 1.926, "bond_order": 0.33, "charge": -0.64, "hydrogen_bonds_accepted": 1, "angle_from_the_leaving_atom": 84}], "other_changing_bonds": [{"atoms": "F6–H16", "length_ang": 1.515, "bond_order": 0.15}, {"atoms": "O7–H17", "length_ang": 1.178, "bond_order": 0.45}, {"atoms": "O9–H17", "length_ang": 1.24, "bond_order": 0.39}]}, {"point": "intermediate 1", "what": "an adduct", "molecules": "GeSiH₆O₃F⁻ + H₃O⁺ + 2 H₂O", "free_energy_at_25_C_kJ_per_mol": {"ωB97M-V": 38.4, "PBE0-D3(BJ)": 37.5, "r²SCAN-D4": 29.9, "LC-ωPBE-D3(BJ)": 41.4, "ωB97M-V in C-PCM": 39.1}, "energy_without_thermal_terms_by_ωB97M-V_kJ_per_mol": -31.5, "centre": "Si2", "centre's_charge": 1.6, "centre's_neighbours": [{"atoms": "Si2–Ge5", "group": "GeH₃, which leaves", "length_ang": 2.403, "bond_order": 0.85, "charge": 0.1}, {"atoms": "Si2–O1", "group": "OH", "length_ang": 1.692, "bond_order": 0.68, "charge": -0.87, "hydrogen_bonds_accepted": 1, "angle_from_the_leaving_atom": 122}, {"atoms": "Si2–O3", "group": "OH", "length_ang": 1.696, "bond_order": 0.67, "charge": -0.88, "hydrogen_bonds_accepted": 1, "angle_from_the_leaving_atom": 120}, {"atoms": "Si2–O4", "group": "OH", "length_ang": 1.792, "bond_order": 0.51, "charge": -0.85, "hydrogen_bonds_accepted": 1, "angle_from_the_leaving_atom": 94}, {"atoms": "Si2–F6", "group": "F", "length_ang": 1.76, "bond_order": 0.46, "charge": -0.66, "hydrogen_bonds_accepted": 0, "angle_from_the_leaving_atom": 88}]}, {"point": "saddle 2", "what": "Between the two ends of its descents, Si2–Ge5 breaks.", "unstable_mode_per_cm": "73i", "that_mode_mostly_changes": ["Si2–Ge5"], "free_energy_at_25_C_kJ_per_mol": {"ωB97M-V": 53.5, "PBE0-D3(BJ)": 55.2, "r²SCAN-D4": 47.4, "LC-ωPBE-D3(BJ)": 73.0, "ωB97M-V in C-PCM": 59.5}, "energy_without_thermal_terms_by_ωB97M-V_kJ_per_mol": -0.4, "centre": "Si2", "centre's_charge": 1.92, "centre's_neighbours": [{"atoms": "Si2–Ge5", "group": "GeH₃, which leaves", "length_ang": 3.176, "bond_order": 0.24, "charge": -0.35}, {"atoms": "Si2–O1", "group": "OH", "length_ang": 1.637, "bond_order": 0.76, "charge": -0.9, "hydrogen_bonds_accepted": 0, "angle_from_the_leaving_atom": 83}, {"atoms": "Si2–O3", "group": "OH", "length_ang": 1.651, "bond_order": 0.71, "charge": -0.87, "hydrogen_bonds_accepted": 1, "angle_from_the_leaving_atom": 82}, {"atoms": "Si2–O4", "group": "OH", "length_ang": 1.651, "bond_order": 0.71, "charge": -0.87, "hydrogen_bonds_accepted": 1, "angle_from_the_leaving_atom": 82}, {"atoms": "Si2–F6", "group": "F", "length_ang": 1.628, "bond_order": 0.58, "charge": -0.61, "hydrogen_bonds_accepted": 0, "angle_from_the_leaving_atom": 179}], "other_imaginary_modes_counted_as_real_per_cm": ["21i"]}, {"point": "intermediate 2", "what": "an intermediate with the bond broken and a new group on the centre", "molecules": "SiH₃O₃F + GeH₃⁻ + H₃O⁺ + 2 H₂O", "free_energy_at_25_C_kJ_per_mol": {"ωB97M-V": 31.5, "PBE0-D3(BJ)": 31.8, "r²SCAN-D4": 22.2, "LC-ωPBE-D3(BJ)": 51.4, "ωB97M-V in C-PCM": 36.0}, "energy_without_thermal_terms_by_ωB97M-V_kJ_per_mol": -20.1, "centre": "Si2", "centre's_charge": 2.01, "centre's_neighbours": [{"atoms": "Si2–Ge5", "group": "GeH₃, which leaves", "length_ang": 4.297, "bond_order": 0, "charge": -0.29}, {"atoms": "Si2–O1", "group": "OH", "length_ang": 1.61, "bond_order": 0.8, "charge": -0.93, "hydrogen_bonds_accepted": 0, "angle_from_the_leaving_atom": 104}, {"atoms": "Si2–O3", "group": "OH", "length_ang": 1.637, "bond_order": 0.73, "charge": -0.89, "hydrogen_bonds_accepted": 1, "angle_from_the_leaving_atom": 66}, {"atoms": "Si2–O4", "group": "OH", "length_ang": 1.62, "bond_order": 0.79, "charge": -0.91, "hydrogen_bonds_accepted": 0, "angle_from_the_leaving_atom": 58}, {"atoms": "Si2–F6", "group": "F", "length_ang": 1.607, "bond_order": 0.62, "charge": -0.59, "hydrogen_bonds_accepted": 0, "angle_from_the_leaving_atom": 151}]}, {"point": "saddle 3", "what": "Between the two ends of its descents, H22 moves from O9 to Ge5.", "unstable_mode_per_cm": "534i", "that_mode_mostly_changes": ["Ge5–H22", "O9–H22"], "free_energy_at_25_C_kJ_per_mol": {"ωB97M-V": 27.2, "PBE0-D3(BJ)": 27.0, "r²SCAN-D4": 15.7, "LC-ωPBE-D3(BJ)": 44.8, "ωB97M-V in C-PCM": 29.4}, "energy_without_thermal_terms_by_ωB97M-V_kJ_per_mol": -19.0, "note": "By ωB97M-V, with the thermal terms, it lies under a neighbouring minimum, and so is no barrier from that side.", "centre": "Si2", "centre's_charge": 2.01, "centre's_neighbours": [{"atoms": "Si2–Ge5", "group": "GeH₃, which leaves", "length_ang": 4.267, "bond_order": 0, "charge": -0.2}, {"atoms": "Si2–O1", "group": "OH", "length_ang": 1.61, "bond_order": 0.8, "charge": -0.93, "hydrogen_bonds_accepted": 0, "angle_from_the_leaving_atom": 105}, {"atoms": "Si2–O3", "group": "OH", "length_ang": 1.635, "bond_order": 0.73, "charge": -0.89, "hydrogen_bonds_accepted": 1, "angle_from_the_leaving_atom": 63}, {"atoms": "Si2–O4", "group": "OH", "length_ang": 1.621, "bond_order": 0.78, "charge": -0.91, "hydrogen_bonds_accepted": 0, "angle_from_the_leaving_atom": 59}, {"atoms": "Si2–F6", "group": "F", "length_ang": 1.607, "bond_order": 0.62, "charge": -0.59, "hydrogen_bonds_accepted": 0, "angle_from_the_leaving_atom": 150}], "other_changing_bonds": [{"atoms": "Ge5–H22", "length_ang": 1.961, "bond_order": 0.42}, {"atoms": "O9–H22", "length_ang": 1.148, "bond_order": 0.48}], "other_imaginary_modes_counted_as_real_per_cm": ["13i"]}, {"point": "the products' complex", "molecules": "SiH₃O₃F + GeH₄ + 3 H₂O", "free_energy_at_25_C_kJ_per_mol": {"PBE0-D3(BJ)": -79.9, "r²SCAN-D4": -92.2, "LC-ωPBE-D3(BJ)": -84.0, "ωB97M-V in C-PCM": -92.9}, "energy_without_thermal_terms_by_ωB97M-V_kJ_per_mol": -151.1, "centre": "Si2", "centre's_charge": 2.0, "centre's_neighbours": [{"atoms": "Si2–Ge5", "group": "GeH₄, which leaves", "length_ang": 4.458, "bond_order": 0, "charge": 0.39}, {"atoms": "Si2–O1", "group": "OH", "length_ang": 1.617, "bond_order": 0.79, "charge": -0.94, "hydrogen_bonds_accepted": 0}, {"atoms": "Si2–O3", "group": "OH", "length_ang": 1.641, "bond_order": 0.72, "charge": -0.89, "hydrogen_bonds_accepted": 1}, {"atoms": "Si2–O4", "group": "OH", "length_ang": 1.617, "bond_order": 0.79, "charge": -0.94, "hydrogen_bonds_accepted": 0}, {"atoms": "Si2–F6", "group": "F", "length_ang": 1.605, "bond_order": 0.63, "charge": -0.59, "hydrogen_bonds_accepted": 0}]}], "barrier": {"at_25_C_kJ_per_mol": {"ωB97M-V": 53.5, "PBE0-D3(BJ)": 55.2, "r²SCAN-D4": 47.4, "LC-ωPBE-D3(BJ)": 73.0, "ωB97M-V in C-PCM": 63.1}, "range_over_the_methods_kJ_per_mol": 25.6, "that_range_as_percent_of_ωB97M-V's_barrier": 48, "by_ωB97M-V_it_runs": "from the separate reactants to saddle 2", "its_parts_by_ωB97M-V_kJ_per_mol": {"energy_in_a_vacuum": 39.8, "the_continuum": -40.2, "zero_point_energy": 4.8, "thermal_enthalpy": -0.8, "minus_T_times_entropy": 50.0}, "the_same_rise_by_the_structures'_B3LYP-D4_kJ_per_mol": 67.7}, "rates": [{"celsius": 25, "barrier_by_ωB97M-V_kJ_per_mol": 53.5, "log10_of_the_rate_per_second_with_1_mol_per_L_of_etchant": {"ωB97M-V": 3.4, "PBE0-D3(BJ)": 3.1, "r²SCAN-D4": 4.5, "LC-ωPBE-D3(BJ)": 0.0, "ωB97M-V in C-PCM": 1.7}, "log10_of_the_dilute_rate_constant_from_the_separate_reactants_by_ωB97M-V_L_per_mol_s": 3.4}, {"celsius": 80, "barrier_by_ωB97M-V_kJ_per_mol": 64.1, "log10_of_the_rate_per_second_with_1_mol_per_L_of_etchant": {"ωB97M-V": 3.4, "PBE0-D3(BJ)": 3.2, "r²SCAN-D4": 4.3, "LC-ωPBE-D3(BJ)": 0.6, "ωB97M-V in C-PCM": 1.9}}], "net_reaction": {"about": "That bond's reaction with the neutral reagent, between separate molecules in the continuum with no explicit water, each at 1 mol/L but for water, which is pure. Against eight measured equilibria, ωB97M-V's net reactions are 28 kJ/mol (109%) too favourable for the four in which HF replaces a borate's OH, and 6 (47%) off on average for the rest. Against the NBS tables (Wagman et al., J. Phys. Chem. Ref. Data 11, Suppl. 2, 1982), ωB97M-V in SMD hydrates a lone HF 14 kJ/mol (43%) too weakly, and a water 4 kJ/mol (16%) too strongly, which by itself makes the side with HF too high.", "smiles": "F + O[Si](O)(O)[GeH3] >> O[Si](O)(O)F + [GeH4]", "free_energy_at_25_C_kJ_per_mol": {"ωB97M-V": -145.7, "PBE0-D3(BJ)": -129.1, "r²SCAN-D4": -145.1, "LC-ωPBE-D3(BJ)": -136.2, "CCSD(T)": -143.8, "ωB97M-V in C-PCM": -147.5}, "energy_without_thermal_terms_by_ωB97M-V_kJ_per_mol": -137.9}, "other_saddles_or_held_points": {"about": "These are the structures' own B3LYP-D4 energies, with no thermal terms, above the reactants' complex. None is on the paths above.", "list": [{"between": ["the reactants' complex", "an adduct"], "is_a_saddle": true, "energy_kJ_per_mol": 56.6, "changing_bonds_ang": ["Si–F 1.89", "O–H 1.58", "F–H 1.51", "O–H 1.17", "O–H 1.26"]}, {"between": ["intermediate 2", "an adduct"], "is_a_saddle": true, "energy_kJ_per_mol": 68.7, "changing_bonds_ang": ["O–H 1.51", "Si–Ge 3.05", "O–H 1.03"]}]}, "starts_in_the_search": 8367, "series": ["Si–GeH₃, with OH or GeH₃ on the centre, in which what changes is the number of GeH₃ groups on the centre", "Si–GeH₃, with H or OH on the centre, in which what changes is the number of OH groups on the centre", "Si–GeH₃, with OH or F on the centre, in which what changes is the number of F groups on the centre", "M(OH)₃–M′H₃, in which what changes is the elements M and M′", "Si(OH)₃–GeH₃ with each etchant"], "structures_ang": {"the separate cluster": ["O -0.523 -1.989 -0.038", "Si 0.410 -0.636 0.072", "O 1.190 -0.722 1.519", "O 1.567 -0.769 -1.092", "Ge -0.868 1.366 -0.151", "H -1.134 -2.079 -0.785", "H 0.675 -0.618 2.335", "H 2.160 -0.019 -1.254", "H -1.792 1.560 1.068", "H -1.745 1.314 -1.419", "H 0.060 2.593 -0.255"], "the reactants' complex": ["O -1.379 -0.133 -1.151", "Si 0.152 -0.796 -1.102", "O 1.151 0.490 -0.950", "O 0.268 -1.859 0.139", "Ge 0.667 -1.954 -3.115", "F -0.829 -1.210 2.472", "O 1.994 1.376 1.495", "O -1.950 2.052 0.442", "O -0.529 1.133 2.503", "H -2.136 -0.733 -1.241", "H -0.703 -0.130 2.501", "H -0.140 -1.646 1.015", "H 0.701 -0.982 -4.312", "H 2.044 -2.642 -3.019", "H -0.390 -3.038 -3.411", "H 1.462 0.798 -0.064", "H 2.656 0.807 1.919", "H 2.391 2.262 1.478", "H -2.905 2.108 0.599", "H -1.098 1.516 1.772", "H 0.404 1.284 2.210", "H -1.831 1.297 -0.180"], "saddle 1": ["O -2.592 0.820 1.887", "Si -1.577 0.013 0.825", "O -2.704 -1.205 0.395", "O -1.483 0.664 -0.738", "Ge 0.054 -1.559 1.599", "F -0.247 1.325 1.293", "O 2.102 1.443 0.366", "O 0.050 -0.872 -2.382", "O 2.329 0.199 -1.695", "H -2.187 1.603 2.288", "H -3.529 -0.880 0.003", "H -0.967 1.484 -0.781", "H 1.319 -1.568 0.707", "H -0.440 -3.026 1.656", "H 0.556 -1.215 3.024", "H 1.162 1.384 0.738", "H 2.192 0.832 -0.637", "H 2.690 1.041 1.027", "H -0.606 -0.340 -1.864", "H -0.184 -0.743 -3.313", "H 1.450 -0.210 -1.997", "H 2.610 0.807 -2.400"], "intermediate 1": ["O 0.314 1.527 0.640", "Si 1.111 0.057 0.384", "O 0.387 -1.344 1.009", "O 0.187 -0.103 -1.142", "Ge 3.245 -0.074 -0.715", "F 1.989 0.281 1.893", "O -2.275 -1.897 0.802", "O -2.290 -0.108 -1.061", "O -2.298 2.154 0.191", "H 0.592 1.957 1.462", "H -2.448 -0.827 -0.357", "H 0.496 -0.822 -1.712", "H 3.188 -0.522 -2.198", "H 4.217 -1.048 -0.004", "H 3.957 1.302 -0.713", "H -2.410 -2.809 0.500", "H 0.708 -1.571 1.895", "H -1.294 -1.794 0.912", "H -2.463 0.788 -0.610", "H -1.218 -0.115 -1.158", "H -1.328 2.032 0.361", "H -2.367 2.936 -0.379"], "saddle 2": ["O 1.270 -1.394 2.405", "Si 0.618 -0.528 1.177", "O -1.026 -0.440 1.055", "O 1.491 -0.344 -0.213", "Ge 0.103 -3.413 -0.048", "F 0.863 0.965 1.777", "O -0.804 3.036 -1.372", "O 1.485 2.040 -1.529", "O -2.233 1.892 0.335", "H 1.239 -2.356 2.279", "H -1.448 -1.234 0.686", "H 1.493 -1.122 -0.796", "H 0.540 -4.715 0.751", "H 0.734 -3.830 -1.446", "H -1.382 -3.883 -0.370", "H 0.159 2.604 -1.424", "H -1.235 2.924 -2.238", "H -1.394 2.543 -0.646", "H 2.142 2.608 -1.095", "H 1.529 1.171 -1.056", "H -1.822 1.041 0.632", "H -2.323 2.434 1.135"], "intermediate 2": ["O -0.240 1.630 1.726", "Si -0.252 0.093 2.206", "O 1.104 -0.636 1.650", "O -1.599 -0.752 1.894", "Ge -0.788 -2.122 -1.438", "F -0.178 0.162 3.809", "O -1.013 2.360 -0.765", "O 2.606 0.591 -0.313", "O 0.636 0.664 -1.952", "H -0.541 1.897 0.821", "H 1.208 -1.598 1.720", "H -1.709 -1.218 1.035", "H -1.621 -2.995 -2.470", "H -1.948 -2.075 -0.330", "H 0.007 -3.324 -0.770", "H 2.193 0.107 0.440", "H -1.951 2.191 -0.957", "H -0.873 3.300 -0.966", "H 3.340 0.032 -0.614", "H 1.462 0.642 -1.334", "H 0.001 1.338 -1.559", "H 0.158 -0.286 -1.835"], "saddle 3": ["O -0.146 1.649 1.717", "Si -0.224 0.114 2.196", "O 1.085 -0.680 1.620", "O -1.616 -0.659 1.894", "Ge -0.743 -2.106 -1.411", "F -0.127 0.173 3.799", "O -1.059 2.371 -0.721", "O 2.608 0.552 -0.342", "O 0.577 0.650 -1.973", "H -0.493 1.929 0.831", "H 1.140 -1.647 1.681", "H -1.737 -1.149 1.053", "H -1.498 -2.996 -2.476", "H -1.910 -2.088 -0.324", "H 0.133 -3.237 -0.736", "H 2.193 0.056 0.399", "H -2.005 2.191 -0.853", "H -0.942 3.311 -0.937", "H 3.329 -0.013 -0.662", "H 1.405 0.633 -1.381", "H -0.045 1.319 -1.563", "H 0.078 -0.371 -1.812"], "the products' complex": ["O -1.580 -0.939 -1.036", "Si -1.096 0.452 -1.704", "O -0.796 1.622 -0.595", "O 0.191 0.349 -2.679", "Ge -1.642 -0.333 2.650", "F -2.317 0.932 -2.629", "O 2.257 -0.497 -1.164", "O 1.862 1.685 0.399", "O 0.482 -2.265 0.022", "H -0.871 -1.491 -0.594", "H -1.388 1.698 0.171", "H -2.206 -1.696 2.216", "H -0.147 -0.257 2.299", "H -2.400 0.791 1.920", "H -1.823 -0.160 4.169", "H 2.302 0.298 -0.571", "H 3.161 -0.670 -1.467", "H 1.035 0.027 -2.266", "H 2.313 2.498 0.123", "H 0.937 1.791 0.092", "H 0.495 -2.102 0.978", "H 1.231 -1.733 -0.335"]}, "run_times": ["search by a learned potential (OrbMol-v2) plus a model of solvation, 3 runs (11 to 22 atoms): 26 to 1,501 s each on 16 vCPUs (AMD EPYC).", "convergence of saddles, with the descents to their ends, by B3LYP-D4 in C-PCM water, in PySCF, 5 runs (22 atoms): 420 to 672 s each on 8 vCPUs (AMD EPYC).", "relaxation of the lowest candidates by B3LYP-D4 in C-PCM water, in PySCF, 4 runs (22 atoms): 268 to 383 s each on 8 vCPUs (AMD EPYC).", "vibrations by B3LYP-D4 in C-PCM water, in PySCF, 7 runs (22 atoms): 352 to 501 s each on 16 vCPUs (AMD EPYC, Intel Xeon).", "relaxation of the lowest candidates by B3LYP-D4 in C-PCM water, in PySCF, 5 runs (2 to 11 atoms): 12 to 118 s each on 4 vCPUs (AMD EPYC).", "vibrations by B3LYP-D4 in C-PCM water, in PySCF, 5 runs (2 to 11 atoms): 7 to 237 s each on 4 vCPUs (AMD EPYC, Intel Xeon).", "search by a learned potential (OrbMol-v2) plus a model of solvation, 3 runs (2 to 8 atoms): 11 to 142 s each on 4 vCPUs (AMD EPYC).", "def2-TZVPD single points in PySCF, in four functionals in SMD water, and in ωB97M-V also in C-PCM and a vacuum, 12 runs (2 to 22 atoms): 11 to 569 s each on 4 vCPUs (AMD EPYC)."]}